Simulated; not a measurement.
{"material": "amorphous SiO₂/largely crystalline HfO₂ with an oxide layer of 75% Be and 25% Li", "family": "dipole layers between amorphous silica and largely crystalline hafnia", "design": {"dopant": "Li", "codopant": "Be", "share": 75}, "added_cations_1e14_per_cm2": {"Be": 5.44, "Li": 1.81}, "method": "Learned potentials made this structure. NEP89 quenched the two films, and PET-MAD relaxed them, and then, with every mass set to 25 u, melted the middle of the stack at 5000 K, held it at 3200 K for 4.5 ps, cooled it to 1400 K in 9 ps and then to 100 K, and relaxed it. r²SCAN at 500 eV (PAW, Γ point, dipole correction) then relaxed it for up to 12 steps, towards 0.12 eV/Å. Atoms tagged 0 stayed where the potentials put them, and those tagged 2 moved as one body. The undoped stacks' and crystalline oxides' values were calculated beforehand in the DFT code, with the same PAW files. A threshold shift is the vacuum step of a blank, which is the same stack with a layer of HfO₂, less this stack's.", "check_against_measurements": "This method missed its check: for six elements, differences between mean shifts were 0.32 V off, where 0.25 was allowed and predicting no change gives 0.44. That supports a large change's direction, and not its size. The other quantities are unchecked. No measured shift was compared for Be. No measured shift was compared for Li.", "limits": "There is no silicon channel, gate metal or fixed charge, and the layer was put at the interface by hand. The potentials have no explicit long-range electrostatics. PET-MAD's energies favour large dipoles more than r²SCAN's do, so it probably exaggerates differences between layers. The slab's free faces can set its gap. The melt's height is fixed by an assumed volume for each oxide, which the added thickness mostly repeats.", "note": "This is one small glass. Its step scatters from glass to glass by 0.6 to 1.2 V, depending on the layer, so only the mean of many is a prediction. A state's shares are as the DFT code divides it among the atoms, and another division would give other shares.", "zero_of_the_shifts": "The blank only adds HfO₂ to HfO₂, which should shift nothing, yet its vacuum step lies 0.26 ± 0.05 V from that of the stack with no layer, for an unknown cause. So the zero of these shifts is unsure by about that much, and those from the blank were mostly more negative than the measured ones. This layer's mean shift is negative from the blank and positive from the stack with no layer, so the calculation doesn't show which way it moves a threshold.", "threshold_shift_of_all_cells_V": {"mean": -0.21, "standard_error": 0.079, "cells": 128, "mean_from_the_stack_with_no_layer": 0.055}, "r2SCAN": {"vacuum_step_hafnia_less_silica_eV": -1.414, "slab_gap_eV": 3.723, "highest_filled_state_shares": {"O": 0.92, "Si": 0.06, "Hf": 0.0, "Li": 0.02, "Be": 0.0}, "lowest_empty_state_shares": {"O": 0.4, "Si": 0.0, "Hf": 0.6, "Li": 0.0, "Be": 0.0}, "threshold_shift_V": -0.231, "largest_force_left_eV_per_angstrom": 0.084, "dopants": {"Be": {"effective_coordination_number": 3.2, "oxygen_bond_angstrom": 1.578, "share_of_its_oxygens_on_Si": 0.88, "share_of_its_oxygens_on_Hf": 0.38}, "Li": {"effective_coordination_number": 1.87, "oxygen_bond_angstrom": 1.947, "share_of_its_oxygens_on_Si": 0.75, "share_of_its_oxygens_on_Hf": 0.25}}, "Si_O_Si_bridges": 40, "oxygens_on_one_Si": 16, "O_O_bonds": 0}, "structure_from_the_learned_potentials": {"cell_angstrom": [10.5, 10.5, 27.0], "elements": "O O O O O O Si Si Si O O O Si O Si Si Si Si O O O O O Si O O O Si O O Si O O O Si O O O Si O O Si O O O O O Si Si O Si O O O O O Si O O Si O Si O Si Si Si O O Si O O O O Hf Hf O Hf Hf O O Hf O O O Hf O O O O O O O Hf O Hf O O O O O Hf Hf O O O Hf Hf Hf O Hf O Hf O O O Hf O Hf O O O O O Hf O O O O O Hf O O Hf O Hf O O O Hf O O Hf Hf O O O Li Be O Li Be O O O O Be Be Be Be", "tags": "110011000000110100011000011101011011011011000001000010111000010101010111122221121222212121222121212221222112111121121212212111122212111111112212111111111111111", "positions_angstrom": [[1.597, 4.322, 11.836], [3.584, 5.039, 10.352], [2.245, 6.961, 5.812], [9.739, 0.756, 5.025], [0.985, 0.907, 10.428], [5.311, 5.753, 14.384], [4.377, 3.445, 6.593], [8.325, 4.834, 6.374], [2.793, 5.748, 6.74], [3.972, 4.904, 5.961], [1.731, 2.239, 8.664], [9.006, 8.667, 5.353], [8.833, 4.994, 13.39], [7.17, 4.458, 16.527], [6.05, 4.673, 8.602], [10.264, 7.598, 10.873], [5.438, 9.182, 6.43], [8.047, 7.608, 6.15], [8.058, 1.578, 6.796], [3.661, 0.42, 9.426], [3.817, 7.698, 10.449], [2.16, 9.079, 7.563], [0.265, 2.458, 6.602], [9.608, 6.411, 8.385], [4.755, 3.789, 8.154], [6.991, 3.964, 9.699], [2.618, 6.071, 13.501], [0.034, 0.102, 14.092], [3.973, 8.956, 5.754], [1.117, 7.008, 11.593], [6.451, 1.424, 6.674], [8.21, 4.505, 12.006], [8.823, 3.879, 14.568], [10.213, 9.863, 7.233], [6.512, 6.894, 14.403], [3.164, 2.419, 10.932], [1.187, 9.284, 5.155], [5.611, 6.103, 9.168], [7.538, 0.516, 11.131], [9.506, 5.06, 7.486], [9.572, 6.389, 9.998], [3.153, 3.956, 11.459], [5.422, 9.258, 8.073], [1.712, 4.614, 7.212], [3.032, 2.526, 6.48], [6.487, 8.022, 6.023], [5.645, 2.652, 5.962], [4.044, 6.44, 9.555], [9.346, 2.083, 5.936], [3.34, 6.514, 8.053], [2.411, 8.58, 6.027], [6.914, 4.845, 7.221], [3.805, 9.328, 16.275], [8.411, 7.38, 7.759], [0.312, 8.975, 9.905], [10.333, 10.412, 12.506], [2.451, 1.445, 9.866], [0.404, 7.352, 8.156], [8.251, 6.157, 5.437], [1.647, 2.975, 7.234], [6.047, 0.08, 5.87], [1.298, 5.707, 12.615], [5.942, 1.275, 8.207], [8.03, 3.42, 10.801], [10.173, 9.781, 5.612], [5.244, 0.063, 9.055], [8.738, 3.546, 5.452], [6.219, 10.437, 10.352], [0.667, 8.96, 8.176], [7.322, 2.094, 11.469], [1.569, 10.487, 14.53], [7.583, 10.172, 12.524], [3.694, 1.402, 16.112], [1.96, 4.39, 20.442], [8.957, 4.384, 20.448], [0.208, 0.248, 20.151], [0.213, 6.973, 21.544], [7.091, 8.096, 17.829], [5.422, 9.366, 18.279], [7.211, 5.499, 20.163], [8.873, 0.057, 16.456], [7.211, 0.25, 20.157], [5.462, 5.829, 21.975], [0.192, 2.97, 19.959], [3.709, 1.72, 21.543], [6.207, 8.251, 13.679], [1.958, 0.58, 21.96], [1.878, 6.857, 18.22], [5.456, 3.018, 21.928], [2.089, 9.363, 18.272], [1.968, 8.273, 21.907], [3.727, 8.222, 19.955], [0.204, 1.721, 21.542], [0.237, 9.682, 16.649], [3.718, 6.975, 21.543], [9.913, 1.407, 14.923], [8.964, 8.27, 21.92], [3.598, 6.633, 16.392], [1.964, 5.833, 21.966], [1.951, 3.02, 21.909], [5.463, 9.635, 20.439], [0.146, 8.025, 17.824], [8.96, 0.575, 21.968], [3.712, 0.25, 20.149], [5.468, 8.271, 21.918], [7.241, 2.828, 17.742], [5.372, 0.158, 16.22], [5.462, 4.384, 20.451], [5.56, 0.342, 14.256], [3.744, 2.717, 17.734], [2.005, 4.113, 18.34], [5.31, 5.452, 16.673], [5.454, 0.575, 21.966], [9.32, 9.54, 14.504], [0.281, 6.611, 16.257], [7.207, 1.721, 21.55], [5.601, 1.619, 17.708], [8.959, 9.634, 20.441], [7.98, 6.216, 14.058], [8.966, 5.828, 21.972], [3.717, 2.971, 19.962], [5.451, 6.791, 18.195], [3.715, 5.497, 20.158], [2.164, 0.011, 16.455], [9.122, 1.592, 17.852], [3.656, 4.146, 16.329], [5.396, 4.058, 18.283], [8.95, 3.018, 21.926], [7.205, 2.968, 19.965], [1.961, 9.639, 20.435], [8.862, 9.341, 18.277], [0.209, 5.496, 20.157], [3.724, 8.018, 17.893], [1.825, 1.6, 17.731], [0.239, 2.794, 17.934], [7.604, 1.776, 15.908], [0.306, 4.088, 16.397], [9.017, 4.157, 18.257], [1.954, 5.481, 16.773], [8.81, 6.862, 17.75], [0.207, 8.221, 19.958], [7.215, 6.975, 21.55], [9.109, 5.283, 16.496], [7.217, 8.219, 19.96], [6.651, 7.031, 16.038], [10.364, 5.537, 13.337], [2.99, 7.741, 11.985], [6.361, 9.761, 13.488], [9.459, 3.046, 10.181], [4.624, 2.0, 13.673], [10.033, 1.687, 10.162], [7.145, 9.579, 16.371], [9.241, 8.184, 11.903], [4.063, 3.95, 12.812], [9.025, 0.439, 10.386], [8.958, 9.354, 12.884], [8.698, 2.402, 14.964], [10.473, 10.29, 10.946], [4.001, 5.277, 13.621]]}, "structure_after_r2SCAN": {"cell_angstrom": [10.5, 10.5, 27.0], "elements": "O O O O O O Si Si Si O O O Si O Si Si Si Si O O O O O Si O O O Si O O Si O O O Si O O O Si O O Si O O O O O Si Si O Si O O O O O Si O O Si O Si O Si Si Si O O Si O O O O Hf Hf O Hf Hf O O Hf O O O Hf O O O O O O O Hf O Hf O O O O O Hf Hf O O O Hf Hf Hf O Hf O Hf O O O Hf O Hf O O O O O Hf O O O O O Hf O O Hf O Hf O O O Hf O O Hf Hf O O O Li Be O Li Be O O O O Be Be Be Be", "tags": "110011000000110100011000011101011011011011000001000010111000010101010111122221121222212121222121212221222112111121121212212111122212111111112212111111111111111", "positions_angstrom": [[1.568, 4.311, 11.784], [3.553, 5.0, 10.298], [2.245, 6.961, 5.812], [9.739, 0.756, 5.025], [0.963, 0.882, 10.381], [5.296, 5.76, 14.252], [4.377, 3.445, 6.593], [8.325, 4.834, 6.374], [2.793, 5.748, 6.74], [3.972, 4.904, 5.961], [1.731, 2.239, 8.664], [9.006, 8.667, 5.353], [8.812, 5.005, 13.296], [7.102, 4.491, 16.372], [6.05, 4.673, 8.602], [10.252, 7.586, 10.854], [5.438, 9.182, 6.43], [8.047, 7.608, 6.15], [8.058, 1.578, 6.796], [3.65, 0.409, 9.405], [3.81, 7.656, 10.477], [2.16, 9.079, 7.563], [0.265, 2.458, 6.602], [9.608, 6.411, 8.385], [4.755, 3.789, 8.154], [6.987, 3.927, 9.664], [2.593, 6.054, 13.452], [-0.02, 0.103, 13.981], [3.973, 8.956, 5.754], [1.115, 7.004, 11.551], [6.451, 1.424, 6.674], [8.183, 4.557, 11.908], [8.766, 3.868, 14.435], [10.213, 9.863, 7.233], [6.485, 6.902, 14.277], [3.132, 2.382, 10.934], [1.187, 9.284, 5.155], [5.605, 6.09, 9.19], [7.536, 0.527, 11.079], [9.506, 5.06, 7.486], [9.568, 6.37, 9.99], [3.122, 3.934, 11.413], [5.422, 9.258, 8.073], [1.712, 4.614, 7.212], [3.032, 2.526, 6.48], [6.487, 8.022, 6.023], [5.645, 2.652, 5.962], [4.033, 6.421, 9.554], [9.346, 2.083, 5.936], [3.34, 6.514, 8.053], [2.411, 8.58, 6.027], [6.914, 4.845, 7.221], [3.74, 9.361, 16.111], [8.411, 7.38, 7.759], [0.286, 8.97, 9.89], [10.277, 10.377, 12.407], [2.435, 1.42, 9.851], [0.404, 7.352, 8.156], [8.251, 6.157, 5.437], [1.647, 2.975, 7.234], [6.047, 0.08, 5.87], [1.279, 5.699, 12.559], [5.942, 1.275, 8.207], [8.042, 3.42, 10.753], [10.173, 9.781, 5.612], [5.232, 0.064, 9.042], [8.738, 3.546, 5.452], [6.192, 10.458, 10.346], [0.667, 8.96, 8.176], [7.349, 2.101, 11.449], [1.521, 10.511, 14.393], [7.584, 10.171, 12.459], [3.632, 1.434, 15.964], [1.885, 4.419, 20.277], [8.882, 4.412, 20.283], [0.133, 0.277, 19.985], [0.138, 7.002, 21.378], [7.023, 8.133, 17.675], [5.35, 9.408, 18.113], [7.136, 5.528, 19.998], [8.803, 0.082, 16.32], [7.136, 0.278, 19.992], [5.387, 5.858, 21.809], [0.117, 2.999, 19.794], [3.634, 1.749, 21.378], [6.182, 8.236, 13.509], [1.883, 0.609, 21.795], [1.814, 6.896, 18.044], [5.382, 3.047, 21.762], [2.029, 9.402, 18.115], [1.893, 8.302, 21.741], [3.652, 8.251, 19.79], [0.129, 1.75, 21.377], [0.18, 9.736, 16.524], [3.643, 7.004, 21.377], [9.843, 1.418, 14.771], [8.889, 8.299, 21.755], [3.548, 6.668, 16.24], [1.889, 5.862, 21.801], [1.876, 3.049, 21.744], [5.388, 9.664, 20.273], [0.081, 8.06, 17.66], [8.885, 0.604, 21.803], [3.637, 0.278, 19.983], [5.393, 8.3, 21.753], [7.177, 2.861, 17.578], [5.304, 0.196, 16.065], [5.388, 4.413, 20.286], [5.499, 0.334, 14.092], [3.668, 2.76, 17.565], [1.933, 4.161, 18.167], [5.25, 5.482, 16.538], [5.379, 0.604, 21.801], [9.283, 9.526, 14.415], [0.215, 6.674, 16.096], [7.132, 1.75, 21.385], [5.531, 1.666, 17.547], [8.884, 9.663, 20.276], [7.977, 6.218, 14.015], [8.891, 5.857, 21.807], [3.642, 3.0, 19.796], [5.387, 6.828, 18.053], [3.64, 5.526, 19.993], [2.106, 0.052, 16.314], [9.057, 1.644, 17.69], [3.593, 4.178, 16.156], [5.317, 4.095, 18.125], [8.875, 3.047, 21.761], [7.13, 2.997, 19.8], [1.886, 9.668, 20.27], [8.787, 9.384, 18.119], [0.134, 5.525, 19.992], [3.661, 8.054, 17.728], [1.748, 1.654, 17.56], [0.17, 2.849, 17.769], [7.526, 1.798, 15.754], [0.228, 4.147, 16.233], [8.948, 4.206, 18.093], [1.886, 5.529, 16.593], [8.742, 6.912, 17.595], [0.132, 8.25, 19.792], [7.14, 7.004, 21.384], [9.034, 5.342, 16.335], [7.142, 8.248, 19.795], [6.584, 7.068, 15.906], [10.343, 5.538, 13.274], [2.981, 7.75, 12.014], [6.325, 9.75, 13.358], [9.473, 3.045, 10.142], [4.636, 2.01, 13.435], [10.023, 1.678, 10.101], [7.076, 9.61, 16.213], [9.205, 8.128, 11.881], [4.039, 3.934, 12.755], [8.999, 0.442, 10.298], [8.926, 9.327, 12.809], [8.62, 2.399, 14.811], [10.441, 10.277, 10.87], [3.976, 5.261, 13.55]]}, "run_times": ["melt and quench of 2 cells with the learned potential PET-MAD, 64 runs (159 atoms): 2,230 to 5,603 s each on 4 vCPUs (AMD EPYC, Intel Xeon).", "r²SCAN relaxation, 128 runs (159 atoms): 107 to 1,411 s each on 16 vCPUs (AMD EPYC, Intel Xeon).", "HSE06 single point, 4 runs (159 atoms): 487 to 757 s each on 16 vCPUs (AMD EPYC, Intel Xeon)."]}